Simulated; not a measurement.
{"material": "amorphous Zr₂Al₂O₇", "defect": "interstitial Cu", "method": "These results are calculated by density functional theory, in the hybrid HSE06 unless a key names another functional. The film is modelled by 6 periodic cells, with no surface, which were chosen from 8 for a low energy and a wide gap. First the learned potential PET-MAD-S 1.6 quenched them from the melt at about 60 K/ps, with springs to keep hot anions from pairing. r²SCAN then aged each by keeping whichever of over 100 local disturbances lowered it, and r²SCAN+rVV10 relaxed it to zero stress. Plain r²SCAN then relaxed its atoms once more. Each site is a random hollow of a cell. The film only relaxes about the defect, and isn't melted or annealed with it, so an impurity that was there during growth may be bonded otherwise. The search can move the defect by a bond or more, and to another place at each charge. Our plane-wave PAW DFT code relaxed each charge at fixed volume and spin, first in r²SCAN (500 eV) from distorted starts and from the neighbouring charges' structures, and then in HSE06 (450 eV) from the best of those, at Γ. Spin–orbit coupling and zero-point motion are left out. Charged cells have Kumagai and Oba's correction, and vertical levels that of Gake et al., both in our own code, with the film's dielectric constants from perturbation theory in r²SCAN, at Γ in one to three of its cells.", "known_error": "In our tests, mostly on vacancies, H and main-group guests in oxides and nitrides, a site's thermodynamic level in HSE06 moved by 0.05 eV in VASP at the same structures (root mean square), by 0.2 in a cell four times as large, and by 0.2 with 60% more starts, which moved a mean of six sites by 0.1. Most hardly moved, and a few by 1 eV or more. Those starts moved HSE06's vertical levels by 0.4 eV, and formation energies in both HSE06 and r²SCAN by 0.2, apart from two sites in Si₃N₄. Where we compared them, HSE06's gaps of such cells lay from about 1.5 eV under measured ones (SiO₂ and AlN) to about 1 over (Nb₂O₅), so whether a level near an edge is in a real film's gap isn't settled.", "check_against_measurements": "In HSE06, eleven vertical levels in amorphous oxides were 0.9 eV from measured absorption, photoemission and detrapping energies (root mean square), which misses our bar of 0.6, though an absorption also has the attraction that these leave out. The error in a change was 1.2 eV, against 2.1 for predicting none. HSE06's thermodynamic levels in two silicate glasses failed against redox potentials in melts: under 80% of pairs were in order, and changes were worse than predicting none. A melt compensates each charge and these cells don't, and the errors follow the defect's charge, by about 1 eV for each unit.", "definitions": "A level is the Fermi level at which two relaxed charges are equal in energy, whatever barrier lies between them. A vertical level keeps the atoms of its first charge, and has no attraction between electron and hole. Each method's edges are its own highest filled and lowest empty levels of the same cell with nothing added. They can be tail states, and they and the film's own traps can lie on the miscoordinated atoms that a fast quench leaves. U is the level at which a charge gains an electron less that at which it loses one. It is given only at sites where every carrier is on or beside the defect, and the spin on the Cu changes in both steps with no bond between anions made or broken, so its mean needn't be the difference of the mean levels. A carrier counts as spread if under about half of it lies in a sphere of 15 atoms' volume. So small a cell can't hold a shallow, hydrogen-like state. A state with no unpaired electron is spin-restricted. Each method has its own state of each charge, which is the lowest that it found, except that one with a spread carrier has to be 0.7 eV lower to count, and one with a carrier trapped elsewhere 0.5 eV. Charges that weren't tried can be lower, as the film itself can trap further carriers. A bond is any contact within 0.45 Å of the covalent radii's sum that no third atom bridges at over 80°. Formation energies have the Fermi level at the method's own valence edge, and exchange atoms with fcc Cu. They leave out what the glass itself gained, where undoing the defect shows a gain. If the Cu held all the change, its formal valence would be the charge. An atom's spin or share is that in its Voronoi cell.", "charges_tried": ["+3", "+2", "+1", "0", "−1"], "site": "6 of 6", "place_angstrom": [6.6, 8.46, 5.28], "the_host_cells_atoms_by_number_of_bonds_in_r2scan": {"Al": {"4": 12, "5": 7, "6": 1}, "O": {"2": 2, "3": 62, "4": 5, "5": 1}, "Zr": {"5": 2, "6": 11, "7": 6, "8": 1}}, "structure_before_relaxing_made_from_the_r2scan_host": {"lattice_angstrom": [[11.048, -0.117, -0.36], [-0.117, 11.041, 0.111], [-0.36, 0.111, 11.042]], "positions_angstrom": {"Al1": [9.02, 8.22, 4.74], "Al2": [2.65, 10.62, 2.35], "Al3": [5.67, 11.03, 6.75], "Al4": [3.94, 6.44, 6.28], "Al5": [9.62, 8.71, 8.34], "Al6": [8.91, 4.61, 0.63], "Al7": [7.13, 10.67, 3.68], "Al8": [0.46, 10.47, 6.82], "Al9": [2.37, 8.99, 0.42], "Al10": [9.7, 0.18, 9.19], "Al11": [9.42, 9.19, 0.56], "Al12": [5.94, 4.72, 7.82], "Al13": [8.61, 5.56, 3.72], "Al14": [2.95, 0.6, 6.79], "Al15": [5.96, 3.73, -0.02], "Al16": [3.17, 3.67, 6.39], "Al17": [4.29, 1.49, 4.34], "Al18": [1.43, 1.29, 10.84], "Al19": [8.94, 4.15, 6.28], "Al20": [6.25, 3.6, 3.49], "O21": [9.26, 1.82, 7.86], "O22": [4.35, 4.64, -0.03], "O23": [7.74, 8.59, 0.64], "O24": [0.22, 1.42, 3.34], "O25": [2.82, 5.28, 5.41], "O26": [0.23, 1.05, 9.61], "O27": [1.49, 5.88, 9.6], "O28": [1.78, 10.68, 0.77], "O29": [10.72, 8.59, 4.51], "O30": [8.55, 9.6, 3.78], "O31": [1.68, 7.55, 1.0], "O32": [3.62, 2.22, 7.44], "O33": [5.72, 3.59, 1.79], "O34": [7.41, 3.96, 7.15], "O35": [0.45, 3.9, 3.93], "O36": [10.13, 4.37, 7.55], "O37": [9.65, 5.37, 5.15], "O38": [1.59, 2.4, 1.07], "O39": [5.91, 9.32, 3.54], "O40": [2.02, 10.0, 6.14], "O41": [4.87, 10.57, 10.47], "O42": [3.09, 2.7, 4.82], "O43": [5.23, 8.0, 10.44], "O44": [5.68, 3.58, 9.15], "O45": [5.26, 7.21, 1.98], "O46": [4.41, 4.82, 7.06], "O47": [6.75, -0.06, 1.81], "O48": [1.39, 3.78, 6.79], "O49": [5.86, 2.08, 4.12], "O50": [8.96, 2.95, 1.48], "O51": [6.36, 1.15, 7.88], "O52": [6.65, 2.02, -0.24], "O53": [7.15, 5.06, 0.29], "O54": [8.7, 8.13, 6.46], "O55": [7.9, 3.97, 3.88], "O56": [1.0, 6.65, 3.8], "O57": [8.74, 3.92, 9.99], "O58": [5.43, 5.19, 3.74], "O59": [5.74, 6.82, 6.0], "O60": [4.36, 0.34, 5.65], "O61": [9.51, 10.76, 1.37], "O62": [3.49, 7.51, 7.73], "O63": [1.48, 9.86, 3.4], "O64": [1.16, 7.09, 6.46], "O65": [2.97, 2.02, 10.27], "O66": [9.52, 2.61, 5.52], "O67": [2.39, 8.85, 9.79], "O68": [6.97, 10.97, 5.52], "O69": [7.81, 7.06, 4.05], "O70": [10.34, 8.38, 1.8], "O71": [2.74, 4.47, 2.14], "O72": [0.64, 3.54, 9.71], "O73": [1.23, 1.02, 7.15], "O74": [7.97, 8.18, 8.98], "O75": [3.69, 7.66, 4.8], "O76": [0.21, 9.27, 8.04], "O77": [6.46, 6.23, 8.55], "O78": [0.48, 5.0, 0.7], "O79": [8.52, 1.05, 3.35], "O80": [5.72, 9.39, 7.47], "O81": [10.39, -0.08, 5.23], "O82": [10.4, 7.07, 8.55], "O83": [3.71, 9.41, 1.6], "O84": [3.69, 10.89, 8.27], "O85": [8.41, 0.96, 10.11], "O86": [9.07, 6.34, 10.84], "O87": [3.33, 1.05, 2.92], "O88": [9.8, 9.58, 10.03], "O89": [9.45, 5.4, 2.22], "O90": [9.04, 10.43, 7.76], "Zr91": [1.86, 2.72, 3.06], "Zr92": [5.63, 7.43, 3.99], "Zr93": [5.73, 9.27, 1.1], "Zr94": [1.75, 8.39, 4.85], "Zr95": [8.14, 1.14, 1.0], "Zr96": [4.26, 9.05, 9.01], "Zr97": [6.95, 7.81, 7.28], "Zr98": [9.71, 2.69, 3.41], "Zr99": [2.29, 4.18, 0.01], "Zr100": [0.23, 2.64, 8.04], "Zr101": [0.19, 6.7, 1.95], "Zr102": [4.57, 1.44, 9.24], "Zr103": [10.38, 5.26, 9.42], "Zr104": [4.54, 5.3, 1.92], "Zr105": [7.62, 2.53, 8.98], "Zr106": [0.82, 5.32, 5.46], "Zr107": [10.43, 10.3, 3.2], "Zr108": [8.82, 0.69, 6.12], "Zr109": [1.4, 7.54, 8.45], "Zr110": [7.1, 7.05, 10.41], "Cu111": [6.6, 8.46, 5.28]}}, "gap_in_hse06_ev": 5.43, "gap_in_r2scan_ev": 4.22, "levels": [{"charges": "+3/+2", "above_valence_edge_in_hse06_ev": 0.04, "below_conduction_edge_in_hse06_ev": 5.4, "above_valence_edge_in_r2scan_ev": -0.17}, {"charges": "+2/+1", "above_valence_edge_in_hse06_ev": 2.29, "below_conduction_edge_in_hse06_ev": 3.15, "above_valence_edge_in_r2scan_ev": 1.48}, {"charges": "+1/0", "above_valence_edge_in_hse06_ev": 4.5, "below_conduction_edge_in_hse06_ev": 0.93, "above_valence_edge_in_r2scan_ev": 3.59, "notes_on_hse06": ["Here a carrier lies mainly on the film's atoms beyond the defect's first neighbours at charge 0, in a trap that the film has anyway or that the defect made."]}, {"charges": "0/−1", "above_valence_edge_in_hse06_ev": 4.84, "below_conduction_edge_in_hse06_ev": 0.59, "above_valence_edge_in_r2scan_ev": 3.96, "notes_on_hse06": ["Here a carrier lies mainly on the film's atoms beyond the defect's first neighbours at charge 0, in a trap that the film has anyway or that the defect made."]}], "vertical_levels": [{"from_charge": "+3", "to_charge": "+2", "above_valence_edge_in_hse06_ev": 1.31, "below_conduction_edge_in_hse06_ev": 4.13}, {"from_charge": "+2", "to_charge": "+1", "above_valence_edge_in_hse06_ev": 3.89, "below_conduction_edge_in_hse06_ev": 1.54}, {"from_charge": "+1", "to_charge": "+2", "above_valence_edge_in_hse06_ev": 0.61, "below_conduction_edge_in_hse06_ev": 4.83}, {"from_charge": "−1", "to_charge": "0", "above_valence_edge_in_hse06_ev": 3.46, "below_conduction_edge_in_hse06_ev": 1.97}], "u_by_charge_in_hse06_ev": {"+2": 2.25}, "states_in_hse06": [{"charge": "+3", "unpaired_electrons": 0, "carriers": "on or beside the defect", "lowest_of_the_charges_tried_at_fermi_levels": "below 0.04 eV", "formation_energy_in_r2scan_ev": -2.18, "correction_included_in_hse06_ev": 1.49, "bonds_of_the_added_Cu": "O at 1.81, O at 1.85, O at 1.86, O at 1.90 Å", "other_minima": [{"uncorrected_energy_over_this_in_hse06_ev": -0.47, "unpaired_electrons": 2, "carriers": "some trapped elsewhere in the film"}], "unpaired_electrons_tried_in_either_method": [0, 2], "starts": {"HSE06": 2, "r²SCAN": 17}, "largest_force_ev_per_angstrom": 0.032, "relaxed_positions_of_atoms_that_moved_over_0.15_angstrom": {"Al3": [5.7, 11.1, 6.98], "Al7": [6.99, 10.87, 3.88], "Al8": [0.66, 10.42, 6.73], "Al14": [3.09, 0.84, 6.9], "O30": [8.34, 9.67, 3.98], "O32": [3.81, 2.34, 7.4], "O39": [5.53, 9.44, 4.28], "O40": [2.23, 9.77, 6.02], "O42": [3.21, 2.78, 4.76], "O47": [6.64, -0.24, 1.99], "O49": [5.89, 1.95, 3.93], "O51": [6.4, 1.18, 8.07], "O56": [0.84, 6.5, 3.75], "O68": [6.95, 11.22, 5.7], "O73": [1.38, 0.95, 7.12], "O75": [3.62, 7.85, 4.79], "O84": [3.9, 10.97, 8.18], "O89": [9.49, 5.22, 2.24], "Zr92": [5.77, 7.34, 4.02], "Zr94": [1.44, 8.14, 4.67], "Zr95": [8.04, 1.06, 1.08], "Zr101": [0.07, 6.68, 1.84], "Zr102": [4.67, 1.49, 9.36], "Zr106": [0.75, 5.19, 5.59], "Cu111": [3.94, 9.58, 5.21]}}, {"charge": "+2", "unpaired_electrons": 1, "carriers": "on or beside the defect", "lowest_of_the_charges_tried_at_fermi_levels": "above 0.04 eV and below 2.29 eV", "formation_energy_in_r2scan_ev": -2.35, "correction_included_in_hse06_ev": 0.79, "bonds_of_the_added_Cu": "O at 1.91, O at 1.94, O at 2.00, O at 2.02 Å", "atoms_with_most_spin": [{"atom": "Cu111", "spin": 0.7}], "unpaired_electrons_tried_in_either_method": [1], "starts": {"HSE06": 1, "r²SCAN": 9}, "largest_force_ev_per_angstrom": 0.031, "relaxed_positions_of_atoms_that_moved_over_0.15_angstrom": {"Al3": [5.76, 11.13, 6.88], "Al7": [7.05, 10.72, 3.82], "Al8": [0.64, 10.42, 6.74], "Al14": [3.04, 0.8, 6.88], "O32": [3.73, 2.32, 7.46], "O39": [5.71, 9.42, 4.16], "O40": [2.18, 9.86, 6.02], "O47": [6.68, -0.23, 1.93], "O51": [6.35, 1.19, 8.03], "O56": [0.89, 6.53, 3.75], "O68": [7.02, 11.18, 5.64], "Zr93": [5.68, 9.27, 0.96], "Zr94": [1.53, 8.18, 4.69], "Cu111": [4.02, 9.57, 5.23]}}, {"charge": "+1", "unpaired_electrons": 0, "carriers": "on or beside the defect", "lowest_of_the_charges_tried_at_fermi_levels": "above 2.29 eV and below 4.50 eV", "formation_energy_in_r2scan_ev": -0.87, "correction_included_in_hse06_ev": 0.29, "bonds_of_the_added_Cu": "O at 1.96, O at 1.97, O at 2.06 Å", "unpaired_electrons_tried_in_either_method": [0, 2], "starts": {"HSE06": 1, "r²SCAN": 11}, "largest_force_ev_per_angstrom": 0.028, "relaxed_positions_of_atoms_that_moved_over_0.15_angstrom": {"O39": [5.93, 9.29, 3.71], "O84": [3.83, 10.89, 8.17], "Cu111": [4.28, 9.55, 4.91]}}, {"charge": "0", "unpaired_electrons": 1, "carriers": "some trapped elsewhere in the film", "lowest_of_the_charges_tried_at_fermi_levels": "above 4.50 eV and below 4.84 eV", "formation_energy_in_r2scan_ev": 2.72, "bonds_of_the_added_Cu": "O at 1.96, O at 1.97, O at 2.08 Å", "atoms_with_most_spin": [{"atom": "Zr92", "spin": 0.33, "from_the_added_atom_angstrom": 2.8, "bonds": "O at 2.10, O at 2.10, O at 2.13, O at 2.14, O at 2.20, O at 2.24 Å"}, {"atom": "Zr97", "spin": 0.27, "from_the_added_atom_angstrom": 3.8, "bonds": "O at 2.00, O at 2.01, O at 2.04, O at 2.06, O at 2.11 Å"}], "unpaired_electrons_tried_in_either_method": [1], "starts": {"HSE06": 2, "r²SCAN": 14}, "largest_force_ev_per_angstrom": 0.015, "relaxed_positions_of_atoms_that_moved_over_0.15_angstrom": {"O46": [4.29, 4.78, 7.2], "O59": [5.7, 6.56, 6.07], "Zr92": [5.78, 7.33, 4.12], "Cu111": [4.35, 9.55, 4.91]}}, {"charge": "−1", "unpaired_electrons": 0, "carriers": "on or beside the defect", "lowest_of_the_charges_tried_at_fermi_levels": "above 4.84 eV", "formation_energy_in_r2scan_ev": 6.69, "correction_included_in_hse06_ev": -0.09, "bonds_of_the_added_Cu": "O at 2.08, O at 2.12, O at 2.38, Al at 2.45, Zr at 3.02 Å", "other_minima": [{"uncorrected_energy_over_this_in_hse06_ev": 0.31, "unpaired_electrons": 0}], "unpaired_electrons_tried_in_either_method": [0], "starts": {"HSE06": 2, "r²SCAN": 15}, "largest_force_ev_per_angstrom": 0.031, "relaxed_positions_of_atoms_that_moved_over_0.15_angstrom": {"Al12": [5.9, 4.86, 7.72], "O39": [5.96, 9.29, 3.35], "O44": [5.76, 3.7, 9.12], "O46": [4.23, 4.78, 7.24], "O59": [5.76, 6.41, 6.1], "O77": [6.34, 6.34, 8.57], "O80": [5.85, 9.53, 7.85], "Zr92": [5.77, 7.32, 4.12], "Zr97": [6.8, 7.86, 7.16], "Cu111": [4.79, 9.28, 5.42]}}]}